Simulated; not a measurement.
{"formula": "K4Fe3F12", "space_group": "C2/m", "property": "lattice thermal conductivity", "of": {"temperature_K": 300}, "method": {"name": "harmonic phonons by finite displacements in r²SCAN+U", "program": "Our DFT code for the forces and phonopy 4.13 for the interpolation, with our own scripts for the force constants and sums", "known_error": "In our tests of r²SCAN, 11 of 136 crystals with a measured structure had an imaginary mode, and in 7 crystals whose lowest mode was at 20i to 73i cm⁻¹, VASP's lay within 9 cm⁻¹ of it."}, "notes": ["Wavevectors q are in the reciprocal axes of the conventional cell.", "The remaining notes are on the crystal's structure and ground state.", "In our tests on five chlorides and bromides, the gap in r²SCAN with a U was up to 1.5 eV too narrow. We have tested no fluoride, whose gap may be several eV too narrow.", "r²SCAN+U can choose the wrong magnetic order, or give one to a crystal that really has none.", "With a U, an order of the d orbitals can distort a crystal far more than it really does."], "caution": "Some of these results are doubtful; see the notes after them.", "structure": {"cell": {"a": 9.963, "b": 5.758, "c": 9.838, "beta": 109.31}, "sites": [["K", "4i", 0.1392, 0, 0.4152], ["K", "4i", 0.2854, 0, 0.8628], ["Fe", "2a", 0, 0, 0], ["Fe", "4i", 0.42, 0, 0.2568], ["F", "4i", 0.2177, 0, 0.1217], ["F", "4i", 0.3838, 0, 0.6419], ["F", "8j", 0.0438, 0.2611, 0.8792], ["F", "8j", 0.1274, 0.2553, 0.6415]], "relaxed_in": "r²SCAN+U (U = 2.5 eV on Fe)", "starting_structure": "a measured one from the Crystallography Open Database"}, "values": {"conductivity_W_per_m_K": null}, "ground_state": {"method": "r²SCAN+U", "program": "our DFT code", "energy_above_hull_meV_per_atom": 0, "magnetic_order": "ferrimagnetic", "kind_of_order_is_decided_in_this_method": false}, "notes_on_the_results": {"notes": ["No conductivity was calculated, since the Boltzmann equation needs every phonon to be real.", "There are imaginary modes at 6 of the 6 wavevectors that were calculated. The lowest calculated mode is 201i cm⁻¹ at q = (1, 0, 1/2). It has 99% of its kinetic energy on F. F moves furthest. So the crystal would distort at 0 K, unless zero-point motion prevents it. Heat can make such a structure stable, which harmonic phonons can't show.", "Its d or f orbitals are ordered, and how its modes split depends on which of their states the search found.", "The remaining notes are on the crystal's structure and ground state.", "The crystal's structure is within 0.1 Å of space group R-3m.", "The crystal's relaxation began in space group R-3m with 19 atoms in the primitive cell, and didn't keep that symmetry.", "The magnetic order is undecided, since the lowest states are too close to rank with confidence."]}, "run_times": {"this_property": ["Our DFT code, r²SCAN+U single point, 151 runs (spin-polarised): from 21 s (19 atoms, 120 k-points) to 3.6 min (38 atoms, 60 k-points) on 16 vCPUs (AMD EPYC), summing to 5.6 h.", "Our DFT code, PBEsol+U single point, 4 runs (19 atoms, spin-polarised): from 11 s (24 k-points, light settings) to 22 s (32 k-points) on 4 vCPUs (AMD EPYC), summing to 61 s.", "Our DFT code, PBEsol+U search for the lowest filling of the orbitals, 2 runs (19 atoms, 15 k-points, spin-polarised, light settings): 12 to 50 s each on 4 vCPUs (AMD EPYC).", "Our DFT code, PBEsol+U relaxation, 2 runs (19 atoms, spin-polarised): 20 s (32 k-points, 8 steps) and 25 s (192 k-points, 2 steps) on 16 vCPUs (AMD EPYC).", "Our DFT code, PBEsol+U single point with band energies, 2 runs (19 atoms, 192 k-points, spin-polarised): 21 s (bands at 18 k-points) and 26 s (bands at 89 k-points) on 16 vCPUs (AMD EPYC).", "Our DFT code, PBEsol+U DFPT permittivity and Born charges with their ground state (19 atoms, 64 k-points, further k-points of its own for the field's response, spin-polarised): 2.1 min on 16 vCPUs (AMD EPYC).", "phonopy, phonon spectrum and thermal properties from given force constants (19 atoms): 6 s on 4 vCPUs (AMD EPYC).", "phonopy, phonon density of states from given force constants (19 atoms): 3 s on 4 vCPUs (AMD EPYC).", "Together these used 91 vCPU-hours."]}}